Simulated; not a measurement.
{"material": "amorphous SiO₂/largely crystalline HfO₂ with an oxide layer of 75% La and 25% Rb", "family": "dipole layers between amorphous silica and largely crystalline hafnia", "design": {"dopant": "Rb", "codopant": "La", "share": 75}, "added_cations_1e14_per_cm2": {"La": 5.44, "Rb": 1.81}, "method": "Learned potentials made this structure. NEP89 quenched the two films, and PET-MAD relaxed them, and then, with every mass set to 25 u, melted the middle of the stack at 5000 K, held it at 3200 K for 4.5 ps, cooled it to 1400 K in 9 ps and then to 100 K, and relaxed it. r²SCAN at 500 eV (PAW, Γ point, dipole correction) then relaxed it for up to 12 steps, towards 0.12 eV/Å. Atoms tagged 0 stayed where the potentials put them, and those tagged 2 moved as one body. The undoped stacks' and crystalline oxides' values were calculated beforehand in the DFT code, with the same PAW files. A threshold shift is the vacuum step of a blank, which is the same stack with a layer of HfO₂, less this stack's.", "check_against_measurements": "This method missed its check: for six elements, differences between mean shifts were 0.32 V off, where 0.25 was allowed and predicting no change gives 0.44. That supports a large change's direction, and not its size. The other quantities are unchecked. No measured shift was compared for Rb.", "limits": "There is no silicon channel, gate metal or fixed charge, and the layer was put at the interface by hand. The potentials have no explicit long-range electrostatics. PET-MAD's energies favour large dipoles more than r²SCAN's do, so it probably exaggerates differences between layers. The slab's free faces can set its gap. The melt's height is fixed by an assumed volume for each oxide, which the added thickness mostly repeats.", "note": "This is one small glass. Its step scatters from glass to glass by 0.6 to 1.2 V, depending on the layer, so only the mean of many is a prediction. A state's shares are as the DFT code divides it among the atoms, and another division would give other shares.", "zero_of_the_shifts": "The blank only adds HfO₂ to HfO₂, which should shift nothing, yet its vacuum step lies 0.26 ± 0.05 V from that of the stack with no layer, for an unknown cause. So the zero of these shifts is unsure by about that much, and those from the blank were mostly more negative than the measured ones.", "threshold_shift_of_all_cells_V": {"mean": -1.153, "standard_error": 0.085, "cells": 126, "mean_from_the_stack_with_no_layer": -0.885}, "r2SCAN": {"vacuum_step_hafnia_less_silica_eV": -0.577, "slab_gap_eV": 4.062, "highest_filled_state_shares": {"Si": 0.0, "O": 0.91, "Hf": 0.02, "La": 0.06, "Rb": 0.0}, "lowest_empty_state_shares": {"Si": 0.09, "O": 0.6, "Hf": 0.02, "La": 0.24, "Rb": 0.06}, "threshold_shift_V": -0.815, "largest_force_left_eV_per_angstrom": 0.455, "dopants": {"La": {"effective_coordination_number": 4.83, "oxygen_bond_angstrom": 2.384, "share_of_its_oxygens_on_Si": 0.26, "share_of_its_oxygens_on_Hf": 0.58}, "Rb": {"effective_coordination_number": 6.86, "oxygen_bond_angstrom": 2.939, "share_of_its_oxygens_on_Si": 0.6, "share_of_its_oxygens_on_Hf": 0.27}}, "Si_O_Si_bridges": 46, "oxygens_on_one_Si": 4, "O_O_bonds": 0}, "structure_from_the_learned_potentials": {"cell_angstrom": [10.5, 10.5, 29.0], "elements": "Si O O O O O O O O O Si Si O Si O O O O O Si O O Si Si Si O O Si O O O O O Si Si Si Si O O O Si O Si O O Si O Si O O O O O O O Si Si O O Si O Si Si O O Si O O O O O Si Hf Hf O Hf Hf O O O Hf O Hf O O O O O O O O O O O Hf Hf O O O O O O O O O O O Hf O O O Hf O Hf Hf O Hf O O Hf O Hf Hf O O Hf O O Hf O O Hf Hf O Hf O O O Hf O Hf O O Hf La O Rb O La O O La O O La O O O La O Rb La", "tags": "010010000000111110100001100110100011110101010110101010110010011000011110111212122212222222211122112221121221121212111212122211122111212111121221111111111111111111", "positions_angstrom": [[1.001, 0.464, 6.075], [0.919, 9.125, 9.727], [0.733, 9.462, 5.449], [10.414, 1.648, 5.734], [3.019, 7.617, 10.572], [9.079, 9.995, 8.413], [3.467, 5.588, 7.288], [7.79, 6.24, 5.087], [2.524, 7.428, 5.462], [0.857, 7.606, 7.4], [3.625, 1.691, 6.539], [9.263, 5.832, 5.67], [9.008, 2.243, 12.109], [4.533, 8.12, 10.335], [6.244, 1.942, 12.182], [7.295, 4.231, 11.885], [7.567, 6.797, 11.393], [1.061, 4.887, 7.637], [0.455, 1.04, 13.045], [0.24, 6.236, 8.03], [2.949, 3.075, 7.026], [9.174, 3.035, 7.767], [0.988, 7.881, 5.798], [8.154, 5.346, 11.073], [2.365, 3.728, 10.984], [4.939, 6.402, 5.139], [7.831, 2.153, 5.709], [10.5, 1.649, 11.656], [0.246, 6.273, 9.619], [4.55, 7.909, 7.22], [4.646, 1.441, 10.238], [6.599, 3.22, 7.767], [0.977, 0.293, 7.681], [2.572, 4.368, 7.9], [7.554, 2.65, 11.551], [0.093, 10.326, 9.002], [0.498, 6.041, 11.194], [7.471, 9.158, 10.332], [10.41, 6.859, 5.078], [5.387, 8.26, 11.726], [3.802, 6.824, 6.254], [7.646, 2.363, 9.963], [9.294, 2.764, 6.143], [8.11, 4.838, 9.512], [5.089, 1.95, 5.871], [7.065, 8.324, 11.686], [2.801, 4.015, 9.455], [7.906, 3.385, 8.744], [1.116, 2.753, 11.169], [3.947, 0.714, 7.773], [2.281, 9.644, 12.051], [9.305, 6.053, 7.294], [10.313, 0.848, 10.244], [6.349, 5.993, 7.249], [1.817, 5.152, 11.582], [4.618, 1.86, 11.813], [7.565, 9.588, 8.743], [6.233, 4.165, 5.313], [0.744, 7.498, 11.81], [6.339, 5.727, 5.643], [6.504, 0.295, 8.517], [4.936, 0.425, 9.004], [1.721, 8.587, 11.045], [2.498, 0.951, 5.628], [7.126, 8.416, 7.724], [6.422, 2.822, 6.18], [9.533, 4.225, 5.418], [9.661, 5.294, 11.699], [5.452, 7.076, 9.483], [3.718, 3.275, 11.802], [4.48, 9.496, 9.559], [5.906, 7.376, 7.955], [1.859, 2.749, 19.724], [8.9, 2.681, 19.751], [0.112, 1.616, 19.884], [8.888, 6.993, 23.494], [5.196, 8.147, 19.834], [1.885, 8.247, 21.909], [2.007, 6.609, 18.385], [1.888, 0.273, 22.104], [3.637, 9.659, 22.393], [5.387, 8.247, 21.911], [7.212, 5.075, 18.283], [0.141, 5.843, 23.917], [3.637, 3.036, 23.864], [8.888, 5.521, 22.108], [0.138, 8.283, 23.866], [5.386, 2.997, 21.908], [7.134, 3.035, 23.863], [7.137, 8.286, 23.869], [3.639, 0.596, 23.918], [5.349, 3.905, 18.25], [3.655, 4.089, 20.278], [8.811, 1.258, 18.081], [3.638, 4.408, 22.393], [0.138, 9.658, 22.396], [5.701, 6.516, 18.716], [1.834, 1.393, 18.101], [0.138, 3.035, 23.862], [7.137, 0.596, 23.922], [1.888, 2.998, 21.908], [9.084, 9.197, 18.148], [1.887, 4.176, 18.294], [3.638, 5.846, 23.92], [3.633, 6.882, 20.129], [8.887, 8.248, 21.911], [5.39, 0.272, 22.104], [0.177, 0.201, 18.258], [7.144, 4.073, 20.207], [5.386, 5.522, 22.104], [0.205, 6.91, 20.007], [7.137, 9.658, 22.398], [5.002, 9.115, 18.088], [1.889, 6.993, 23.491], [5.461, 2.584, 19.812], [7.172, 1.478, 19.982], [7.221, 0.016, 18.235], [8.887, 0.271, 22.108], [3.596, 9.442, 20.252], [5.388, 1.743, 23.491], [10.458, 6.621, 16.803], [8.887, 1.744, 23.493], [5.387, 6.993, 23.494], [7.136, 5.846, 23.918], [4.227, 8.469, 15.017], [3.583, 0.24, 18.142], [6.412, 1.832, 15.183], [0.138, 0.596, 23.918], [1.889, 1.745, 23.491], [1.972, 9.273, 18.092], [0.213, 9.445, 20.186], [1.928, 8.09, 19.81], [7.136, 4.409, 22.393], [0.111, 4.142, 20.252], [0.139, 4.409, 22.392], [9.014, 4.01, 18.162], [7.12, 9.14, 20.003], [8.499, 6.491, 18.866], [9.066, 8.121, 19.82], [1.89, 5.523, 22.101], [0.12, 5.505, 18.516], [3.634, 8.286, 23.863], [8.887, 2.997, 21.909], [3.671, 5.391, 18.677], [2.192, 7.447, 16.23], [0.062, 10.474, 16.26], [3.985, 6.195, 13.034], [3.666, 1.601, 19.753], [9.428, 8.582, 15.724], [0.921, 8.417, 14.679], [5.544, 1.249, 18.041], [5.729, 7.417, 16.398], [3.707, 0.75, 16.171], [7.461, 8.925, 13.112], [5.789, 10.316, 14.357], [6.947, 5.451, 16.381], [3.907, 5.809, 16.648], [4.088, 0.984, 13.038], [2.029, 10.41, 14.199], [7.104, 9.594, 16.376], [9.152, 2.456, 15.338], [4.875, 2.807, 16.157]]}, "structure_after_r2SCAN": {"cell_angstrom": [10.5, 10.5, 29.0], "elements": "Si O O O O O O O O O Si Si O Si O O O O O Si O O Si Si Si O O Si O O O O O Si Si Si Si O O O Si O Si O O Si O Si O O O O O O O Si Si O O Si O Si Si O O Si O O O O O Si Hf Hf O Hf Hf O O O Hf O Hf O O O O O O O O O O O Hf Hf O O O O O O O O O O O Hf O O O Hf O Hf Hf O Hf O O Hf O Hf Hf O O Hf O O Hf O O Hf Hf O Hf O O O Hf O Hf O O Hf La O Rb O La O O La O O La O O O La O Rb La", "tags": "010010000000111110100001100110100011110101010110101010110010011000011110111212122212222222211122112221121221121212111212122211122111212111121221111111111111111111", "positions_angstrom": [[1.001, 0.464, 6.075], [0.95, 9.113, 9.665], [0.733, 9.462, 5.449], [10.414, 1.648, 5.734], [3.051, 7.603, 10.555], [9.079, 9.995, 8.413], [3.467, 5.588, 7.288], [7.79, 6.24, 5.087], [2.524, 7.428, 5.462], [0.857, 7.606, 7.4], [3.625, 1.691, 6.539], [9.263, 5.832, 5.67], [8.963, 2.214, 12.052], [4.55, 8.133, 10.33], [6.154, 2.124, 12.194], [7.344, 4.272, 11.864], [7.534, 6.756, 11.204], [1.061, 4.887, 7.637], [0.548, 1.154, 12.94], [0.24, 6.236, 8.03], [2.949, 3.075, 7.026], [9.174, 3.035, 7.767], [0.988, 7.881, 5.798], [8.227, 5.34, 11.025], [2.294, 3.726, 10.946], [4.939, 6.402, 5.139], [7.831, 2.153, 5.709], [10.478, 1.696, 11.584], [0.244, 6.253, 9.616], [4.55, 7.909, 7.22], [4.657, 1.384, 10.253], [6.599, 3.22, 7.767], [0.977, 0.293, 7.681], [2.572, 4.368, 7.9], [7.514, 2.677, 11.541], [0.095, 10.312, 8.99], [0.536, 6.079, 11.193], [7.536, 9.19, 10.322], [10.41, 6.859, 5.078], [5.475, 8.331, 11.681], [3.802, 6.824, 6.254], [7.574, 2.379, 9.956], [9.294, 2.764, 6.143], [8.196, 4.812, 9.485], [5.089, 1.95, 5.871], [7.154, 8.277, 11.604], [2.837, 4.053, 9.455], [7.906, 3.385, 8.744], [0.954, 2.872, 10.979], [3.947, 0.714, 7.773], [2.333, 9.716, 11.921], [9.305, 6.053, 7.294], [10.298, 0.816, 10.226], [6.349, 5.993, 7.249], [1.844, 5.169, 11.585], [4.566, 1.8, 11.822], [7.565, 9.588, 8.743], [6.233, 4.165, 5.313], [0.743, 7.556, 11.732], [6.339, 5.727, 5.643], [6.504, 0.295, 8.517], [4.94, 0.412, 8.995], [1.766, 8.605, 10.99], [2.498, 0.951, 5.628], [7.126, 8.416, 7.724], [6.422, 2.822, 6.18], [9.533, 4.225, 5.418], [9.686, 5.372, 11.736], [5.451, 7.064, 9.481], [3.579, 3.157, 11.783], [4.488, 9.468, 9.496], [5.906, 7.376, 7.955], [1.882, 1.976, 19.115], [8.961, 1.898, 19.17], [0.168, 0.801, 19.331], [8.895, 6.161, 22.865], [5.15, 7.293, 19.184], [1.891, 7.415, 21.281], [2.072, 5.852, 17.678], [1.894, -0.56, 21.476], [3.644, 8.827, 21.764], [5.393, 7.415, 21.283], [7.209, 4.206, 17.727], [0.147, 5.011, 23.289], [3.643, 2.204, 23.236], [8.894, 4.688, 21.479], [0.144, 7.451, 23.238], [5.392, 2.164, 21.279], [7.14, 2.203, 23.235], [7.143, 7.453, 23.24], [3.645, -0.236, 23.289], [5.339, 2.988, 17.693], [3.614, 3.282, 19.65], [8.854, 0.534, 17.549], [3.644, 3.576, 21.764], [0.144, 8.826, 21.767], [5.681, 5.608, 18.147], [1.871, 0.638, 17.474], [0.144, 2.203, 23.234], [7.143, -0.236, 23.294], [1.894, 2.166, 21.28], [9.166, 8.446, 17.55], [1.869, 3.393, 17.65], [3.644, 5.013, 23.292], [3.602, 6.053, 19.533], [8.893, 7.415, 21.283], [5.396, -0.56, 21.475], [0.214, -0.542, 17.722], [7.168, 3.252, 19.585], [5.393, 4.69, 21.476], [0.196, 6.095, 19.27], [7.143, 8.826, 21.769], [4.671, 8.03, 17.398], [1.895, 6.16, 22.863], [5.463, 1.671, 19.233], [7.246, 0.671, 19.452], [7.32, -0.744, 17.736], [8.893, -0.561, 21.48], [3.596, 8.635, 19.622], [5.394, 0.911, 22.863], [10.486, 5.694, 16.064], [8.894, 0.911, 22.864], [5.393, 6.161, 22.865], [7.142, 5.014, 23.289], [4.387, 7.424, 14.448], [3.577, -0.594, 17.627], [6.544, 1.046, 14.993], [0.144, -0.236, 23.29], [1.895, 0.913, 22.863], [1.869, 8.532, 17.485], [0.209, 8.617, 19.601], [1.92, 7.285, 19.149], [7.142, 3.577, 21.764], [0.134, 3.328, 19.634], [0.145, 3.576, 21.764], [9.051, 3.25, 17.58], [7.101, 8.303, 19.344], [8.4, 5.767, 18.114], [9.064, 7.299, 19.177], [1.896, 4.691, 21.473], [0.162, 4.694, 17.788], [3.64, 7.454, 23.235], [8.893, 2.165, 21.281], [3.674, 4.573, 18.062], [2.254, 6.517, 15.462], [-0.053, 9.976, 15.697], [4.735, 5.61, 12.348], [3.627, 0.777, 19.228], [9.424, 8.01, 15.132], [1.041, 7.995, 14.353], [5.526, 0.191, 17.682], [5.813, 6.509, 15.85], [3.791, -0.041, 15.675], [7.67, 8.659, 13.049], [5.6, 9.668, 14.248], [6.858, 4.33, 15.792], [3.966, 4.825, 16.009], [4.127, 0.938, 13.071], [1.834, 10.191, 14.171], [7.048, 8.69, 15.985], [9.115, 2.042, 15.012], [4.992, 2.374, 15.455]]}, "run_times": ["melt and quench of 2 cells with the learned potential PET-MAD, 64 runs (162 atoms): 1,971 to 5,144 s each on 4 vCPUs (AMD EPYC, Intel Xeon).", "r²SCAN relaxation, 126 runs (162 atoms): 99 to 1,410 s each on 16 vCPUs (AMD EPYC, Intel Xeon).", "HSE06 single point, 4 runs (162 atoms): 381 to 1,614 s each on 16 vCPUs (AMD EPYC, Intel Xeon)."]}